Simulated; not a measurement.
{"formula": "Cd(SeH)Br", "space_group": "C2/m", "property": "band gap", "method": {"name": "HSE06, without phonons or spin–orbit coupling, but for the values that name the coupling", "program": "dft", "known_error": "In our tests on 150 semiconductors to which it gave 1 to 4 eV, HSE06 missed the measured gap by 0.3 eV on average, and was up to about 1 eV too narrow in ionic ones."}, "notes": ["Coordinates of k are in the reciprocal axes of the conventional cell."], "caution": "The crystal's structure or ground state is in some doubt; see the notes after the results.", "values": {"band_gap_eV": 3.12, "gap_type": "indirect", "valence_top_at": "zone-boundary point k = (1, 0, −0.5)", "conduction_bottom_at": "Γ", "least_direct_gap_eV": 3.37, "least_direct_gap_at": "Γ", "band_gap_with_spin_orbit_eV": 3.1}, "structure": {"cell": {"a": 11.95, "b": 4.208, "c": 10.206, "beta": 125.62}, "sites": [["Cd", "4i", 0.1803, 0, 0.1818], ["H", "4i", 0.3052, 0, 0.5982], ["Se", "4i", 0.2006, 0, 0.6314], ["Br", "4i", 0.0747, 0, 0.8742]], "relaxed_in": "r²SCAN+rVV10", "starting_structure": "a calculated one, made by putting other elements into a structure from the Materials Project or the Crystallography Open Database and relaxing it with the learned potential PET-OMat"}, "ground_state": {"method": "r²SCAN+rVV10", "program": "dft", "energy_above_hull_meV_per_atom": 40, "band_gap_eV": 2.52, "magnetic_order": "none"}, "notes_on_the_results": {"notes": ["The gap with spin–orbit coupling is HSE06's, less the 0.02 eV that the coupling takes from the gap in r²SCAN on this structure.", "The remaining notes are on the crystal's structure and ground state.", "The crystal's relaxation moved far from the starting structure."]}, "run_times": {"this_property": ["HSE06 single point with band energies (8 atoms, 60 k-points, bands at 2 k-points): 19 s on 16 vCPUs (Intel Xeon).", "r²SCAN single point, 2 runs (8 atoms): 10 s (200 k-points) and 12 s (48 k-points) on 4 vCPUs.", "r²SCAN single point with band energies, 2 runs (8 atoms, 48 k-points): 5 s (bands at 10 k-points) and 11 s (bands at 74 k-points) on 4 vCPUs (AMD EPYC).", "r²SCAN+SOC single point with band energies (8 atoms, 48 k-points, with a search for the band edges over many further k-points): 10 s on 16 vCPUs (Intel Xeon).", "Together these used 10 vCPU-minutes.", "Of these, the runs added for a study of the band edges with spin–orbit coupling (methods run: r²SCAN, r²SCAN+SOC) used 5.2 vCPU-minutes.", "A calculation may also rest on runs that weren't added for it."]}}